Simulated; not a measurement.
{"formula": "SiC", "space_group": "P3m1", "property": "Seebeck coefficient against doping and temperature", "of": {"carriers": "holes"}, "method": {"name": "Boltzmann equation at a constant relaxation time, on r²SCAN's bands with spin–orbit coupling", "program": "Our DFT code and BoltzTraP2 26.3.1", "known_error": "In our only tests with gaps over 1 eV in r²SCAN, on three oxides and TiCoSb, whose gaps reach 2.2 eV, it fell short of all 14 measured coefficients, typically by a third. Our checks add no k-points between the lines that a note describes, so a value can occasionally be off by several times what they show, above all where many bands cross near an edge, as in a supercell."}, "notes": ["Each mass is that of one parabolic band with as many holes and the same conductivity or Seebeck coefficient.", "The values without an axis are for grains of all orientations side by side.", "While one sign of carrier conducts, the coefficient depends on how the relaxation time changes with energy, and not on its length. The second set of values has scattering in proportion to the density of states, which in doped crystals missed measurements by more, nearly always falling short, and sometimes had the wrong sign.", "Doping only moves the Fermi level in the static crystal's bands, which is crude at 10²¹ per cm³. Phonon drag and polarons are left out, and whether the crystal can be so doped or so heated isn't calculated.", "The remaining notes are on the crystal's structure and ground state.", "The gap in r²SCAN is typically 20 to 30% too narrow, by our tests."], "caution": "Some of these results are doubtful; see the notes after them.", "values": {"net_doping_per_cm3": [1e+18, 1e+19, 1e+20, 1e+21], "seebeck_coefficient_microvolt_per_K": {"300 K": [597, 399, 209, 66], "600 K": [688, 489, 294, 122], "900 K": [742, 544, 347, 165]}, "seebeck_coefficient_with_scattering_by_density_of_states_microvolt_per_K": {"300 K": [545, 348, 164, 48], "600 K": [641, 443, 251, 91], "900 K": [697, 498, 303, 128]}, "seebeck_coefficient_by_axis_microvolt_per_K": {"a": {"300 K": [592, 394, 204, 63], "600 K": [682, 484, 289, 120], "900 K": [738, 540, 344, 163]}, "c": {"300 K": [616, 419, 228, 73], "600 K": [704, 506, 310, 129], "900 K": [754, 556, 359, 171]}}, "conductivity_over_relaxation_time_1e18_per_ohm_m_s": {"300 K": [0.029, 0.29, 2.9, 25], "600 K": [0.027, 0.27, 2.7, 26], "900 K": [0.026, 0.26, 2.6, 26]}, "conductivity_over_relaxation_time_by_axis_1e18_per_ohm_m_s": {"a": {"300 K": [0.035, 0.35, 3.4, 28], "600 K": [0.031, 0.31, 3.1, 28], "900 K": [0.03, 0.3, 2.9, 28]}, "c": {"300 K": [0.017, 0.17, 1.8, 20], "600 K": [0.019, 0.19, 1.9, 20], "900 K": [0.02, 0.2, 2.0, 20]}}, "fermi_level_below_the_valence_band_top_eV": {"300 K": [-0.11, -0.05, 0.02, 0.15], "600 K": [-0.28, -0.16, -0.04, 0.14], "900 K": [-0.47, -0.29, -0.11, 0.12]}, "conductivity_mass_in_electron_masses": {"300 K": [0.97, 0.97, 0.99, 1.1], "600 K": [1.0, 1.0, 1.0, 1.1], "900 K": [1.1, 1.1, 1.1, 1.1]}, "seebeck_mass_in_electron_masses": {"300 K": [2.2, 2.2, 2.2, 2.2], "600 K": [2.2, 2.2, 2.3, 2.3], "900 K": [2.3, 2.3, 2.3, 2.3]}, "highest_power_factor_over_relaxation_time_1e10_W_per_m_K2_s": {"300 K": 14, "600 K": 38, "900 K": 70}, "doping_at_that_power_factor_per_cm3": {"300 K": 2e+20, "600 K": 1e+21, "900 K": 1e+21}, "seebeck_coefficient_at_that_power_factor_microvolt_per_K": {"300 K": 144, "600 K": 125, "900 K": 165}, "gap_of_these_bands_eV": 2.11}, "structure": {"cell": {"a": 3.078, "c": 12.593}, "sites": [["Si", "1a", 0, 0, 0], ["Si", "1a", 0, 0, 0.4005], ["Si", "1b", "1/3", "2/3", 0.2001], ["Si", "1b", "1/3", "2/3", 0.6005], ["Si", "1c", "2/3", "1/3", 0.8003], ["C", "1a", 0, 0, 0.15], ["C", "1a", 0, 0, 0.5509], ["C", "1b", "1/3", "2/3", 0.3505], ["C", "1b", "1/3", "2/3", 0.7505], ["C", "1c", "2/3", "1/3", 0.9503]], "relaxed_in": "r²SCAN", "starting_structure": "a calculated one from the Materials Project"}, "ground_state": {"method": "r²SCAN", "program": "our DFT code", "energy_above_hull_meV_per_atom": 0, "magnetic_order": "none"}, "notes_on_the_results": {"notes": ["The bands have a gap of 2.11 eV, against a gap of 2.11 eV without spin–orbit coupling.", "The sums count the calculated bands' states within 1.2 eV of the band edges, with BoltzTraP2's limit on the Fermi function's argument (fd._FD_XMAX) set to 60. For the second set, our script finds the mean squared velocity at each energy in bins of 0.005 meV, on up to eight randomly shifted k-meshes.", "BoltzTraP2 interpolated the bands from 426 k-points that symmetry leaves distinct, and misses further points near the edges by about 2 meV. The crystal's lattice planes lie up to 12.6 Å apart, so each k-point near a band edge was put on a line of 12 across the zone, at right angles to those planes. As a check, the sums were repeated with lines of half as many, and with a Fourier series that is smoother from one line to the next, each time with other random shifts. That changes the given tables of Seebeck coefficients and conductivities by 2% or less, with a coefficient's size taken as at least 86 μV/K and at most 500.", "The highest power factor is sought among the dopings of 10¹⁷ to 10²¹ per cm³ that give the coefficient the carriers' own sign, and leave the Fermi level within 0.5 eV of the gap. At 900 K it is still rising at one of those limits.", "The remaining notes are on the crystal's structure and ground state.", "Another structure of this formula is level with the crystal within the error of its estimate. The estimate rests on a stored DFT result in VASP's r²SCAN, shifted by a fit to the scale of our DFT code's r²SCAN. Only the shift depends on a structure that a learned potential relaxed."]}, "run_times": {"this_property": ["Our DFT code, r²SCAN+SOC single point with band energies, 3 runs (10 atoms, 144 k-points): from 7 s (bands at 50 k-points) to 12 s (bands at 122 k-points) on 16 vCPUs (AMD EPYC), summing to 30 s.", "Our DFT code, r²SCAN+SOC single point with band energies (10 atoms, 144 k-points, bands at 177 k-points): 47 s on 4 vCPUs (Intel Xeon).", "BoltzTraP2, band interpolation and Boltzmann transport, 3 runs (10 atoms, 24 bands): from 36 s (426 irreducible k-points) to 47 s (330 irreducible k-points) on 4 vCPUs (AMD EPYC), summing to 2.1 min.", "Together these used 19 vCPU-minutes."]}}